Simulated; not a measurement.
{"formula": "Ra3Ti3O8", "space_group": "P-1", "property": "relaxed structure and formation energy", "method": {"name": "r²SCAN+U (U = 1.4 eV on Ti)", "program": "dft", "known_error": "On oxides and halides with a U in our tests, it missed measured formation enthalpies by 0.03 eV per atom and volumes by 1% on average."}, "notes": ["A learned potential took the relaxation's first steps, and DFT finished it. No distortion of lower symmetry was looked for, except any that an order of spins or orbitals brings, so the crystal may be unstable against one.", "The values with spin–orbit coupling rest on a further run, with no atom moved and the spins started along c. All the others leave it out.", "The hull is built from a list of measured and predicted phases of these elements, in the same method. Most of those were relaxed by a learned potential and then loosely by DFT, which in a few left the potential's cell as it was.", "The energies of the metals with a U, and of O₂, F₂ and Cl₂, each have a shift that is fitted to measured formation enthalpies.", "A label such as Ra1 counts that element's sites, in the structure's order.", "The formation energy is relative to bcc Ra, Ti's fitted energy and O₂'s fitted energy.", "Nearly all the compounds of Ra from which the hull is built are copies of like elements' compounds, so a missing competing phase is likelier than usual.", "Radium has no stable isotope, so this crystal is radioactive.", "Its gap is called direct or indirect in the zone of the magnetic cell, which is twice as large as the crystal's primitive cell and folds its bands.", "In our tests on six oxides and oxyhalides of Ti or V with one d electron, the gap in r²SCAN with a U was 0.1 to 0.7 eV too narrow in three, but about 0.8 too wide in the three whose measured gaps are only 0.1 to 0.2 eV.", "r²SCAN+U can choose the wrong magnetic order, or give one to a crystal that really has none.", "A U can give moments to a compound with one d electron that really has none, as it does the metal SrVO₃, and VO₂, whose ions really pair.", "With a U, an order of the d orbitals can distort a crystal far more than it really does."], "caution": "Some of these results are doubtful; see the notes after them.", "structure": {"cell": {"a": 5.703, "b": 5.847, "c": 7.112, "alpha": 87.03, "beta": 89.11, "gamma": 61.46}, "sites": [["Ra", "1a", 0, 0, 0], ["Ra", "2i", 0.3375, 0.3263, 0.6712], ["Ti", "1b", 0, 0, 0.5], ["Ti", "2i", 0.3175, 0.3681, 0.1868], ["O", "1c", 0, 0.5, 0], ["O", "1e", 0.5, 0.5, 0], ["O", "2i", 0.1639, 0.1665, 0.3291], ["O", "2i", 0.1679, 0.6598, 0.3315], ["O", "2i", 0.3541, 0.8277, 0.6787]], "relaxed_in": "r²SCAN+U (U = 1.4 eV on Ti)", "before_relaxation": {"source": "a guess, made by putting other elements into another crystal's structure, with its cell estimated from like compounds, by learned potentials and a fit to DFT's volumes", "space_group": "C2/m", "cell": {"a": 10.113, "b": 5.753, "c": 7.078, "beta": 91.01}, "sites": [["Ra", "2a", 0, 0, 0], ["Ra", "4i", 0.3343, 0, 0.666], ["Ti", "2c", 0, 0, 0.5], ["Ti", "4i", 0.319, 0, 0.1824], ["O", "4e", 0.25, 0.25, 0], ["O", "4i", 0.1663, 0, 0.3378], ["O", "8j", 0.0818, 0.2553, 0.6742]]}}, "values": {"formation_energy_eV_per_atom": -3.126, "energy_above_hull_meV_per_atom": 35, "band_gap_eV": 0.27, "gap_is_direct": false, "least_direct_gap_eV": 0.43, "density_g_per_cm3": 7.58, "volume_Å3_per_atom": 14.86, "magnetic_order": "antiferromagnetic", "kind_of_order_is_decided_in_this_method": true, "net_moment_μB_per_formula_unit": 0.0, "formation_energy_with_spin_orbit_eV_per_atom": -3.125, "band_gap_with_spin_orbit_eV": 0.25, "dimensions_of_bonding": 3, "is_polar": false, "nearest_neighbours_Å": {"Ti–O": 1.86, "Ra–O": 2.85}, "neighbours": {"Ra1": "10 O at 2.86 to 2.95 Å", "Ra2": "11 O at 2.85 to 2.99 Å", "Ti1": "6 O (2 at 2.00 and 4 at 2.17 Å) [TiO₆ octahedron]", "Ti2": "5 O at 1.86 to 2.07 Å [TiO₅ square pyramid]", "O1, O2 and O3": "2 Ti at 2.00 to 2.07 Å (172 to 180° apart) and 4 Ra at 2.91 to 2.99 Å", "O4 and O5": "2 Ti (1 at 1.86 to 1.90 and 1 at 2.17 Å) (171 to 179° apart) and 4 Ra at 2.85 to 2.98 Å"}, "shortest_distances_of_other_pairs_Å": {"Ra–Ti": 3.42, "Ra–Ra": 3.97, "Ti–Ti": 4.0}, "lowest_mixture_of_other_formulas": [{"formula": "Ra2TiO4", "space_group": "P2_1/c", "share_of_atoms": 0.694, "formation_energy_eV_per_atom": -3.202, "structure_is_by_analogy": true}, {"formula": "Ra2Ti13O22", "space_group": "Cmce", "share_of_atoms": 0.294, "formation_energy_eV_per_atom": -3.19, "structure_is_by_analogy": true}, {"formula": "Ti", "share_of_atoms": 0.012}], "energy_above_that_mixture_meV_per_atom": 35}, "notes_on_the_results": {"notes": ["The crystal's relaxation began in space group C2/m with 14 atoms in the primitive cell, and didn't keep that symmetry.", "Through its 10 O, Ra1 shares faces with 6 Ra and 4 Ti, edges with 4 Ti, and corners with 10 Ra. Through its 11 O, Ra2 shares faces with 6 Ra and 6 Ti, edges with 2 Ti, and corners with 11 Ra. Through its 6 O, Ti1 shares faces with 8 Ra, and corners with 6 Ti (Ti–O–Ti 171 to 179°). Through its 5 O, Ti2 shares faces with 4 Ra, edges with 4 Ra, and corners with 5 Ti (Ti–O–Ti 171 to 180°).", "Another structure of this formula, one built by analogy with a form of Ba₃Ti₃O₈, in space group C2/m, lies 5 meV per atom above the crystal, which counts as a tie, and has nearly the same volume.", "The lowest calculated mixture of competing phases rests on the fitted energy of Ti, with which that metal's compounds are usually off by 0.1 eV for each of its atoms, and seldom by over 0.3. Alloys and other metal-rich compounds of Ti are left out in r²SCAN+U, and one of them might lower the mixture.", "Against the structure on which the magnetic orders were first compared, the lowest one's relaxation strains the crystal by up to 1.2% and shifts atoms by up to 0.07 Å.", "Occupations of the d shells' natural orbitals, out of 1 for each spin, with U = 1.4 eV on Ti: Ti1, majority 0.94, 0.25, 0.18, 0.14 × 2 and minority 0.22, 0.17, 0.12, 0.11, 0.07; Ti2, majority 0.41, 0.28, 0.21, 0.18 × 2 and minority 0.28, 0.25, 0.20, 0.18, 0.17.", "The electrons with a U may settle in several states, and this is the lowest that a search found in this cell. The orbitals with a U have less symmetry than the starting structure, and the atoms were free to follow."]}, "run_times": {"relaxation_and_ground_state": ["The learned potential PET-MAD, first guess at the structure, which DFT may not use (14 atoms): 11 s on 4 vCPUs (Intel Xeon).", "r²SCAN+U single point, 16 runs: from 14 s (14 atoms, 90 k-points, light settings) to 5.8 min (14 atoms, 48 k-points, spin-polarised) on 4 vCPUs, summing to 22 min.", "r²SCAN+U single point, 37 runs (spin-polarised): from 17 s (14 atoms, 128 k-points, light settings) to 20 min (28 atoms, 240 k-points) on 16 vCPUs (Intel Xeon), summing to 57 min.", "r²SCAN+U search for the lowest filling of the orbitals, 3 runs (spin-polarised, light settings): from 50 s (28 atoms, 8 k-points) to 1.9 min (14 atoms, 18 k-points) on 4 vCPUs (AMD EPYC), summing to 4.1 min.", "r²SCAN+U relaxation, 6 runs (spin-polarised): from 2.3 min (14 atoms, 240 k-points, 7 steps) to 93 min (28 atoms, 240 k-points, 13 steps) on 16 vCPUs (Intel Xeon), summing to 2.8 h.", "r²SCAN+U single point with band energies, 3 runs (28 atoms, spin-polarised): from 96 s (36 k-points, bands at 14 k-points) to 9.5 min (240 k-points, bands at 67 k-points) on 16 vCPUs (Intel Xeon), summing to 19 min.", "r²SCAN+U+SOC single point with band energies (28 atoms, 36 k-points, bands at 14 k-points): 13 min on 16 vCPUs (Intel Xeon).", "Together these used 71 vCPU-hours."]}}